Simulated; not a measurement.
{"formula": "PdV2O6", "space_group": "C2/m", "property": "band gap", "method": {"name": "HSE06, without phonons or spin–orbit coupling, but for the values that name the coupling", "program": "dft", "known_error": "We have no test on such crystals, and in our tests on nine compounds of Pd, Pt or Ir without moments, none an oxide, fluoride or chloride, HSE06 missed the measured gap by 0.3 eV on average, either way."}, "notes": ["HSE06's band edges were sought on its k-mesh, at points where the ground state's bands lie at or near their edges, and where its own levels pointed to a narrower gap. So a place that symmetry doesn't fix is usually taken from those bands, and is only rough.", "Coordinates of k are in the reciprocal axes of the conventional cell."], "caution": "The crystal's structure or ground state is in some doubt; see the notes after the results.", "values": {"band_gap_eV": 1.6, "gap_type": "indirect", "valence_top_at": "near k = (0, 0.32, 0.5)", "conduction_bottom_at": "near k = (0, 0.23, 0)", "least_direct_gap_eV": 1.78, "least_direct_gap_at": "near k = (0, 0.23, 0)", "band_gap_with_spin_orbit_eV": 1.59}, "structure": {"cell": {"a": 9.265, "b": 3.577, "c": 6.471, "beta": 110.94}, "sites": [["Pd", "2a", 0, 0, 0], ["V", "4i", 0.1911, 0, 0.6482], ["O", "4i", 0.0261, 0, 0.713], ["O", "4i", 0.3025, 0, 0.4277], ["O", "4i", 0.3391, 0, 0.8879]], "relaxed_in": "r²SCAN", "starting_structure": "a calculated one from the Alexandria database"}, "ground_state": {"method": "r²SCAN", "program": "dft", "energy_above_hull_meV_per_atom": 47, "band_gap_eV": 0.38, "magnetic_order": "none"}, "notes_on_the_results": {"notes": ["The gap with spin–orbit coupling is HSE06's, less the 0.01 eV that the coupling takes from the gap in r²SCAN on this structure.", "The remaining notes are on the crystal's structure and ground state.", "Another structure of this formula, one from Alexandria in space group C2/c, lies 26 meV per atom below the crystal."]}, "run_times": {"this_property": ["HSE06 single point with band energies (9 atoms, 240 k-points, bands at 8 k-points): 15 s on 16 vCPUs (Intel Xeon).", "r²SCAN+SOC single point with band energies (9 atoms, 180 k-points, with a search for the band edges over many further k-points): 17 s on 16 vCPUs (Intel Xeon).", "Together these used 8.5 vCPU-minutes.", "Of these, the runs added for a study of the band edges with spin–orbit coupling (methods run: r²SCAN+SOC) used 4.5 vCPU-minutes.", "A calculation may also rest on runs that weren't added for it."]}}